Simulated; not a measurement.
{"fragment": "C", "formula": "C", "face": "Rh(100)", "about": "Part of a network of reactions for the thermal atomic layer deposition of Rh on itself. The slab was cut from the crystal at rev-vdW-DF2's lattice (a = 3.811 Å), and is 7.6 Å thick, with its lowest 60% of atoms held. In rev-vdW-DF2 its surface energy is 14% above that of the lowest face that was tried, (111). In rev-vdW-DF2's tests of this slab with Cl, CO and an adatom, a finer k-mesh than the energies' moved an energy of adsorption by up to 0.01 eV (0.6%), a wider cell (where the site was the same) by 0.007 eV (0.4%), and more held layers by 0.02 eV (1.1%), where the percentages are of those energies' mean size.", "method": "Plane-wave PAW DFT. rev-vdW-DF2 made the structures and vibrations, from starts that learned potentials proposed, and r²SCAN+rVV10, optB88-vdW and RPBE are single points on those structures. optB88-vdW is close kin to rev-vdW-DF2, so their agreement shows little, and RPBE has no dispersion, so it binds large fragments too weakly. A star marks what is adsorbed. Each fragment is alone in its cell on a clean face, where a film that grows is crowded and rough. Energies are electronic, with no zero-point energy unless they say so. The slab is Rh80, with its lowest 48 atoms held, in a cell of 1.16 nm² by 22.5 Å, with a dipole correction. Its k-mesh is 2×2 shifted for structures and 3×3 for energies, which are extrapolated from a Gaussian smearing of 0.2 eV. Each energy had a search for lower electronic states. rev-vdW-DF2's also tested for a magnet, and the other methods have spin only where it found one. Free molecules and solids were relaxed in rev-vdW-DF2 too, in cells and meshes of their own, and each method has one cutoff for them and the slab. Atoms count as bonded within 1.22 times the sum of their covalent radii plus 0.1 Å, and hollows of different stacking aren't told apart. Wavenumbers are with the slab held still, so by the reduced mass the stretch of a bond to one of its atoms is too low, by up to about half where that atom is much the lighter.", "search": "The learned potential PET-MAD relaxed 32 starts, which were made by docking it at random sites. Another learned potential relaxed 48 more starts. DFT relaxed 2 of the proposed structures.", "known_errors": ["Against 9 binding energies of H, O and small molecules on Ru, Rh and Ir, derived from measurements, the mean absolute error was 0.33 eV (29% of the mean size) in rev-vdW-DF2, 0.49 (43%) in r²SCAN+rVV10, 0.33 (29%) in optB88-vdW and 0.29 (25%) in RPBE. In rev-vdW-DF2, all of them were too strong. RPBE's error is mostly that of NH₃ and two alkanes, which it binds too weakly or not at all. In rev-vdW-DF2, 7 differences between them of over 0.2 eV (0.61 on average) were 25% off, and 100% had the right sign. So rev-vdW-DF2 missed our pass mark (0.2 eV and 25%, with differences under 50% off and 85% right in sign). Trends between faces are barely tested. No measured case had a halogen, a precursor or a large ligand, or was on Mo or a compound.", "A random 75 early fragments were searched again, about three times as hard and from another seed. In rev-vdW-DF2 that found a state over 0.1 eV lower (3% of a mean formation energy) in 6 of them, by at most 0.8 eV. The larger ones among them had had about 50 to 65 starts on PET-MAD, where later ones have 112."], "formation_energy_eV": {"reaction": "CH4(g) → C* + 2 H2(g)", "rev-vdW-DF2": 0.63, "r²SCAN+rVV10": 0.63, "optB88-vdW": 0.75, "RPBE": 1.02, "range": "0.39 eV, 51% of their mean size (0.12 eV without RPBE)", "signs": "agree"}, "in_rev-vdW-DF2": {"bonded": "C to 5 Rh", "bonds_to_the_slab_Å": {"C1–Rh(s)": [1.99, 1.99, 1.99, 1.99, 2.11]}, "bader_charge_e": -0.55, "work_function_eV": {"clean": 5.37, "with_it": 5.42}, "d_band_centre_of_the_bonded_atoms_when_clean_eV": -1.81, "largest_move_of_a_slab_atom_Å": 0.13, "wavenumbers_cm-1": "310 530 532", "structure_Å": "C1 0.00 0.00 0.26; Rh(s) 0.00 0.00 -1.85; Rh(s) -1.40 1.40 0.10; Rh(s) -1.40 -1.40 0.10; Rh(s) 1.40 1.40 0.10; Rh(s) 1.40 -1.41 0.10"}, "run_times": ["a search for a fragment's poses with the learned potential PET-MAD (81 atoms): 79 s on 16 vCPUs (AMD EPYC).", "relaxations with a learned potential, and not DFT (81 atoms): 7 s on one shared H100.", "rev-vdW-DF2 relaxation of a slab, 3 runs (80 to 81 atoms): 67 to 177 s each on 16 vCPUs (AMD EPYC, Intel Xeon).", "rev-vdW-DF2 single point on a slab, with a search for lower electronic states, 3 runs (80 to 81 atoms): 26 to 605 s each on 16 vCPUs (AMD EPYC).", "r²SCAN+rVV10 single point on a slab, with a search for lower electronic states, 2 runs (80 to 81 atoms): 309 to 592 s each on 16 vCPUs (Intel Xeon).", "optB88-vdW single point on a slab, with a search for lower electronic states, 2 runs (80 to 81 atoms): 60 to 98 s each on 16 vCPUs (AMD EPYC, Intel Xeon).", "RPBE single point on a slab, with a search for lower electronic states, 2 runs (80 to 81 atoms): 41 to 121 s each on 16 vCPUs (Intel Xeon).", "rev-vdW-DF2 force constants of an adsorbate by finite differences in the DFT code (81 atoms): 155 s on 16 vCPUs (AMD EPYC)."]}